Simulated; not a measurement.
{"material": "amorphous SiO₂/largely crystalline HfO₂ with an oxide layer of 50% Ba and 50% Sr", "family": "dipole layers between amorphous silica and largely crystalline hafnia", "design": {"dopant": "Ba", "codopant": "Sr", "share": 50}, "added_cations_1e14_per_cm2": {"Ba": 3.63, "Sr": 3.63}, "method": "Learned potentials made this structure. NEP89 quenched the two films, and PET-MAD relaxed them, and then, with every mass set to 25 u, melted the middle of the stack at 5000 K, held it at 3200 K for 4.5 ps, cooled it to 1400 K in 9 ps and then to 100 K, and relaxed it. r²SCAN at 500 eV (PAW, Γ point, dipole correction) then relaxed it for up to 12 steps, towards 0.12 eV/Å. Atoms tagged 0 stayed where the potentials put them, and those tagged 2 moved as one body. The undoped stacks' and crystalline oxides' values were calculated beforehand in the DFT code, with the same PAW files. A threshold shift is the vacuum step of a blank, which is the same stack with a layer of HfO₂, less this stack's.", "check_against_measurements": "This method missed its check: for six elements, differences between mean shifts were 0.32 V off, where 0.25 was allowed and predicting no change gives 0.44. That supports a large change's direction, and not its size. The other quantities are unchecked. No measured shift was compared for Ba. Measured with Sr alone, in other stacks: the most negative of five caps of unknown dose (Kirsch et al., Applied Physics Letters, 2008), whose shifts were 0.25 to 0.6 V in size (Sivasubramani et al., VLSI Symposium 2007).", "limits": "There is no silicon channel, gate metal or fixed charge, and the layer was put at the interface by hand. The potentials have no explicit long-range electrostatics. PET-MAD's energies favour large dipoles more than r²SCAN's do, so it probably exaggerates differences between layers. The slab's free faces can set its gap. The melt's height is fixed by an assumed volume for each oxide, which the added thickness mostly repeats.", "note": "This is one small glass. Its step scatters from glass to glass by 0.6 to 1.2 V, depending on the layer, so only the mean of many is a prediction. A state's shares are as the DFT code divides it among the atoms, and another division would give other shares.", "zero_of_the_shifts": "The blank only adds HfO₂ to HfO₂, which should shift nothing, yet its vacuum step lies 0.26 ± 0.05 V from that of the stack with no layer, for an unknown cause. So the zero of these shifts is unsure by about that much, and those from the blank were mostly more negative than the measured ones.", "threshold_shift_of_all_cells_V": {"mean": -1.174, "standard_error": 0.09, "cells": 127, "mean_from_the_stack_with_no_layer": -0.912}, "r2SCAN": {"vacuum_step_hafnia_less_silica_eV": 0.264, "slab_gap_eV": 3.056, "highest_filled_state_shares": {"O": 0.94, "Si": 0.0, "Hf": 0.04, "Sr": 0.0, "Ba": 0.01}, "lowest_empty_state_shares": {"O": 0.53, "Si": 0.46, "Hf": 0.0, "Sr": 0.01, "Ba": 0.0}, "threshold_shift_V": -1.318, "largest_force_left_eV_per_angstrom": 0.265, "dopants": {"Ba": {"effective_coordination_number": 5.45, "oxygen_bond_angstrom": 2.686, "share_of_its_oxygens_on_Si": 0.5, "share_of_its_oxygens_on_Hf": 0.5}, "Sr": {"effective_coordination_number": 4.24, "oxygen_bond_angstrom": 2.468, "share_of_its_oxygens_on_Si": 0.44, "share_of_its_oxygens_on_Hf": 0.56}}, "Si_O_Si_bridges": 43, "oxygens_on_one_Si": 9, "O_O_bonds": 0}, "structure_from_the_learned_potentials": {"cell_angstrom": [10.5, 10.5, 30.0], "elements": "O Si O O O Si Si Si Si O O Si O O Si O O Si O O O Si O O O O O Si Si Si O O O O O Si O Si O Si O O O Si Si O O O Si Si O O Si O Si O O O O O O Si O O Si O O O O O O Si Hf O O Hf O Hf O Hf O O Hf O Hf O O O O O Hf Hf Hf O O Hf O O O Hf O Hf O Hf O O O O Hf Hf Hf Hf O Hf O O O Hf O O O O O Hf O Hf O O O O Hf O O O O Hf O O O O O Hf O O Sr O Sr O Sr Sr Ba Ba O O Ba O O O O Ba", "tags": "0001011010000111101011011110001101000101110000011001111010000110010101112222112111222211111122212211222211112211122221122121221111122111212222111111111111111111", "positions_angstrom": [[9.705, 2.914, 5.569], [5.353, 4.503, 6.98], [2.316, 9.972, 6.094], [6.335, 2.292, 12.681], [0.91, 6.389, 7.91], [8.567, 9.84, 10.913], [6.029, 0.868, 11.969], [0.956, 6.766, 6.31], [2.374, 7.725, 11.595], [6.154, 0.969, 8.176], [7.594, 1.298, 6.007], [10.492, 2.656, 8.72], [0.578, 3.699, 7.624], [5.964, 9.13, 9.214], [6.695, 3.874, 12.423], [1.565, 7.385, 10.21], [1.273, 10.244, 10.911], [9.18, 1.547, 6.346], [4.926, 1.0, 10.672], [6.654, 5.392, 6.601], [2.308, 3.595, 12.416], [0.63, 9.844, 12.382], [1.204, 1.643, 9.097], [10.403, 2.781, 12.895], [6.965, 0.695, 15.34], [7.389, 0.367, 11.263], [0.262, 5.041, 11.615], [7.882, 5.614, 7.606], [3.874, 9.891, 6.63], [2.011, 6.292, 9.095], [1.194, 8.296, 12.584], [2.66, 6.189, 12.2], [5.508, 2.968, 6.463], [0.881, 4.757, 14.333], [10.183, 0.298, 5.996], [0.75, 9.684, 6.559], [4.953, 0.424, 5.928], [6.927, 7.883, 9.394], [9.308, 1.839, 7.944], [1.285, 3.298, 13.736], [9.498, 0.03, 9.802], [1.907, 2.402, 14.874], [0.666, 5.363, 5.487], [6.073, 1.426, 6.61], [3.725, 6.947, 6.793], [9.153, 5.271, 6.762], [5.13, 4.514, 8.601], [2.222, 4.892, 9.926], [1.932, 4.895, 11.544], [10.303, 4.247, 6.303], [4.221, 5.457, 6.335], [9.88, 3.13, 10.155], [0.609, 0.135, 9.493], [5.962, 8.662, 15.18], [6.286, 4.92, 9.65], [3.804, 10.355, 8.195], [8.324, 4.15, 12.115], [2.442, 7.147, 5.857], [4.506, 8.368, 6.556], [0.769, 9.697, 8.193], [0.193, 8.203, 6.094], [5.741, 10.263, 14.839], [5.591, 10.334, 13.125], [7.91, 7.113, 8.257], [4.909, 0.551, 9.144], [8.024, 8.328, 10.581], [7.689, 4.542, 8.827], [6.009, 4.074, 10.956], [3.37, 6.848, 8.389], [9.505, 9.512, 12.199], [6.226, 6.513, 10.068], [9.809, 3.677, 11.674], [0.936, 6.582, 24.074], [0.928, 2.58, 22.506], [0.936, 5.105, 22.69], [4.434, 1.328, 24.086], [8.366, 1.448, 18.364], [0.908, 6.138, 15.801], [2.685, 5.431, 24.506], [0.928, 2.289, 20.397], [2.685, 1.078, 20.865], [7.985, 4.143, 18.929], [6.183, 3.991, 22.98], [6.186, 0.18, 24.513], [0.932, 1.325, 24.086], [7.932, 10.358, 22.692], [4.55, 3.668, 18.64], [2.734, 3.673, 20.744], [4.109, 6.165, 19.292], [9.406, 6.652, 20.121], [6.088, 5.042, 19.008], [4.482, 2.32, 20.316], [7.934, 6.581, 24.077], [4.43, 7.828, 22.499], [0.934, 10.36, 22.685], [9.902, 4.975, 19.114], [2.682, 2.622, 24.461], [7.929, 2.581, 22.501], [3.946, 1.146, 18.652], [9.745, 10.413, 18.745], [6.186, 7.871, 24.454], [7.933, 1.329, 24.085], [4.435, 10.356, 22.698], [2.684, 3.989, 22.985], [9.667, 1.247, 20.501], [0.899, 3.593, 18.785], [0.996, 8.954, 18.833], [10.054, 5.803, 17.306], [6.184, 9.243, 22.982], [9.683, 9.246, 22.971], [2.653, 10.285, 19.35], [2.68, 4.729, 18.874], [8.177, 8.936, 18.632], [4.434, 6.576, 24.081], [2.678, 7.874, 24.452], [9.676, 2.625, 24.462], [7.93, 7.831, 22.492], [0.744, 7.762, 20.376], [9.911, 10.297, 16.798], [9.685, 5.436, 24.504], [4.433, 5.105, 22.691], [2.687, 8.717, 20.851], [9.684, 7.876, 24.442], [4.603, 7.808, 20.36], [4.43, 2.577, 22.501], [2.682, 9.242, 22.977], [6.188, 4.872, 13.522], [9.774, 3.766, 20.855], [1.323, 6.03, 19.628], [6.262, 1.37, 20.199], [7.91, 8.032, 20.385], [9.685, 0.181, 24.502], [6.184, 5.429, 24.505], [9.686, 9.09, 20.852], [4.176, 8.89, 18.724], [7.979, 2.43, 20.217], [2.679, 0.179, 24.505], [6.154, 9.07, 20.856], [7.933, 5.108, 22.689], [0.936, 7.83, 22.488], [6.181, 2.622, 24.456], [9.682, 3.993, 22.985], [6.103, 3.814, 20.83], [2.212, 7.573, 15.664], [4.225, 7.219, 16.854], [1.088, 0.956, 18.789], [9.598, 6.94, 12.718], [2.604, 5.116, 16.922], [8.2, 7.456, 16.577], [9.012, 1.654, 15.873], [1.795, 10.122, 15.749], [6.142, 0.059, 17.98], [9.869, 7.105, 14.935], [3.709, 8.515, 11.583], [4.174, 2.964, 15.854], [6.292, 5.957, 17.287], [6.431, 6.664, 20.154], [4.401, 0.327, 15.543], [0.852, 0.261, 13.6], [5.342, 7.338, 12.919]]}, "structure_after_r2SCAN": {"cell_angstrom": [10.5, 10.5, 30.0], "elements": "O Si O O O Si Si Si Si O O Si O O Si O O Si O O O Si O O O O O Si Si Si O O O O O Si O Si O Si O O O Si Si O O O Si Si O O Si O Si O O O O O O Si O O Si O O O O O O Si Hf O O Hf O Hf O Hf O O Hf O Hf O O O O O Hf Hf Hf O O Hf O O O Hf O Hf O Hf O O O O Hf Hf Hf Hf O Hf O O O Hf O O O O O Hf O Hf O O O O Hf O O O O Hf O O O O O Hf O O Sr O Sr O Sr Sr Ba Ba O O Ba O O O O Ba", "tags": "0001011010000111101011011110001101000101110000011001111010000110010101112222112111222211111122212211222211112211122221122121221111122111212222111111111111111111", "positions_angstrom": [[9.705, 2.914, 5.569], [5.353, 4.503, 6.98], [2.316, 9.972, 6.094], [6.321, 2.259, 12.662], [0.91, 6.389, 7.91], [8.567, 9.813, 10.882], [6.063, 0.836, 11.945], [0.956, 6.766, 6.31], [2.446, 7.732, 11.538], [6.154, 0.969, 8.176], [7.594, 1.298, 6.007], [10.492, 2.656, 8.72], [0.578, 3.699, 7.624], [5.957, 9.143, 9.163], [6.762, 3.818, 12.444], [1.564, 7.392, 10.191], [1.282, 10.294, 10.914], [9.18, 1.547, 6.346], [4.942, 0.983, 10.668], [6.654, 5.392, 6.601], [2.481, 3.528, 12.214], [0.629, 9.816, 12.348], [1.204, 1.643, 9.097], [10.627, 2.738, 12.89], [7.487, 0.583, 15.032], [7.435, 0.388, 11.223], [0.323, 5.013, 11.669], [7.882, 5.614, 7.606], [3.874, 9.891, 6.63], [2.011, 6.292, 9.095], [1.292, 8.329, 12.536], [2.694, 6.178, 12.13], [5.508, 2.968, 6.463], [1.349, 4.589, 14.321], [10.183, 0.298, 5.996], [0.75, 9.684, 6.559], [4.953, 0.424, 5.928], [6.899, 7.885, 9.385], [9.308, 1.839, 7.944], [1.629, 3.16, 13.615], [9.511, 0.018, 9.788], [2.284, 2.155, 14.631], [0.666, 5.363, 5.487], [6.073, 1.426, 6.61], [3.725, 6.947, 6.793], [9.153, 5.271, 6.762], [5.13, 4.514, 8.601], [2.206, 4.877, 9.867], [1.988, 4.875, 11.491], [10.303, 4.247, 6.303], [4.221, 5.457, 6.335], [9.928, 3.134, 10.169], [0.612, 0.14, 9.49], [6.516, 8.572, 14.959], [6.292, 4.925, 9.654], [3.804, 10.355, 8.195], [8.416, 3.982, 12.2], [2.442, 7.147, 5.857], [4.506, 8.368, 6.556], [0.769, 9.697, 8.193], [0.193, 8.203, 6.094], [6.195, 10.16, 14.725], [5.681, 10.272, 13.079], [7.91, 7.113, 8.257], [4.909, 0.551, 9.144], [8.007, 8.329, 10.541], [7.689, 4.542, 8.827], [6.106, 4.081, 10.972], [3.37, 6.848, 8.389], [9.526, 9.437, 12.146], [6.198, 6.515, 10.032], [9.91, 3.624, 11.718], [1.8, 6.797, 23.895], [1.792, 2.795, 22.327], [1.8, 5.32, 22.511], [5.298, 1.543, 23.908], [9.189, 1.618, 18.21], [1.738, 6.098, 15.58], [3.549, 5.647, 24.328], [1.772, 2.467, 20.23], [3.543, 1.282, 20.646], [8.841, 4.356, 18.779], [7.047, 4.207, 22.801], [7.05, 0.395, 24.334], [1.796, 1.54, 23.907], [8.796, 10.574, 22.513], [5.388, 3.894, 18.483], [3.599, 3.887, 20.584], [4.959, 6.388, 19.124], [10.25, 6.889, 19.862], [6.942, 5.258, 18.86], [5.334, 2.536, 20.148], [8.798, 6.796, 23.898], [5.294, 8.044, 22.32], [1.798, 10.575, 22.506], [10.764, 5.158, 18.964], [3.546, 2.837, 24.282], [8.793, 2.797, 22.322], [4.769, 1.391, 18.422], [10.54, 10.63, 18.565], [7.05, 8.086, 24.275], [8.797, 1.545, 23.906], [5.299, 10.572, 22.519], [3.548, 4.205, 22.806], [10.51, 1.456, 20.339], [1.779, 3.772, 18.638], [1.899, 9.095, 18.579], [10.986, 5.984, 17.16], [7.048, 9.458, 22.803], [10.547, 9.461, 22.792], [3.504, 10.48, 19.127], [3.526, 4.956, 18.782], [8.971, 9.174, 18.512], [5.298, 6.791, 23.903], [3.542, 8.089, 24.273], [10.54, 2.841, 24.284], [8.794, 8.046, 22.313], [1.602, 7.991, 20.186], [10.599, 10.277, 16.617], [10.549, 5.652, 24.325], [5.297, 5.32, 22.512], [3.535, 8.954, 20.659], [10.548, 8.092, 24.263], [5.464, 8.033, 20.2], [5.294, 2.793, 22.322], [3.546, 9.458, 22.798], [6.29, 4.827, 13.544], [10.635, 3.968, 20.681], [2.16, 6.214, 19.541], [7.095, 1.584, 20.019], [8.755, 8.23, 20.239], [10.549, 0.397, 24.323], [7.048, 5.645, 24.326], [10.557, 9.313, 20.646], [5.041, 9.094, 18.549], [8.824, 2.64, 20.042], [3.543, 0.395, 24.326], [7.005, 9.29, 20.676], [8.797, 5.324, 22.51], [1.8, 8.046, 22.309], [7.045, 2.838, 24.277], [10.546, 4.209, 22.807], [6.956, 4.018, 20.653], [3.185, 7.39, 15.092], [5.068, 7.36, 16.724], [1.906, 1.123, 18.586], [9.705, 6.926, 12.846], [3.352, 5.227, 16.787], [9.166, 7.665, 16.585], [9.695, 1.396, 15.249], [2.319, 9.841, 15.427], [6.984, 0.248, 17.813], [10.711, 7.202, 14.821], [3.791, 8.492, 11.499], [4.449, 2.756, 16.043], [7.194, 6.246, 17.196], [7.272, 6.867, 20.031], [4.93, 0.136, 15.626], [0.752, 0.185, 13.618], [5.166, 7.194, 13.164]]}, "run_times": ["melt and quench of 2 cells with the learned potential PET-MAD, 64 runs (160 atoms): 2,020 to 5,320 s each on 4 vCPUs (AMD EPYC, Intel Xeon).", "r²SCAN relaxation, 127 runs (160 atoms): 115 to 1,219 s each on 16 vCPUs (AMD EPYC, Intel Xeon).", "HSE06 single point, 4 runs (160 atoms): 393 to 486 s each on 16 vCPUs (AMD EPYC)."]}